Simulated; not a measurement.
{"formula": "La3S4", "space_group": "I-43d", "property": "relaxed structure and ground state", "method": {"name": "PBE0", "program": "dft", "in_general": "The crystal is relaxed with density functional theory in a plane-wave PAW code, using PBE0, a hybrid functional with a quarter of exact exchange, with spin. DFT starts from a learned potential's guess (PET-MAD or PET-OMat) where that lies near the starting structure, and from the starting structure too where the guess goes far. A few collinear magnetic orders are tried wherever a moment survives, and the relaxation keeps the starting symmetry unless such an order lowers it. All this is at 0 K, for perfectly ordered crystals, without zero-point energy, spin–orbit coupling, a Hubbard U or long-range dispersion forces. Here r²SCAN relaxes each crystal first and searches its magnetic orders. PBE0 then relaxes it again on a coarser k-mesh, and its energy is corrected to the usual mesh by the change that r²SCAN shows between the two. In HSE06, where we tested it, that leaves an error of about 2 meV per atom in an insulator, and up to 20 in a metal. Where both functionals give a crystal no moments and a gap of over 0.15 eV, and r²SCAN shows that the coarser mesh displaces its structure, that is corrected in the same way."}, "notes": ["PBE0 began from r²SCAN's result, and ran on a coarser k-mesh. Its energy is corrected to the usual mesh by the change that r²SCAN shows between the two, which in a metal leaves it uncertain by 5 to 20 meV per atom."], "structure": {"cell": {"a": 8.716}, "sites": [["La", "12a", 0.375, 0, 0.25], ["S", "16c", 0.0743, 0.0743, 0.0743]], "relaxed_in": "PBE0", "starting_structure": "a measured one from the Crystallography Open Database", "before_relaxation": {"space_group": "I-43d", "cell": {"a": 8.73}, "sites": [["La", "12a", 0.375, 0, 0.25], ["S", "16c", 0.075, 0.075, 0.075]]}}, "values": {"volume_Å3_per_atom": 23.65, "density_g_per_cm3": 5.47, "formation_energy_eV_per_atom": -2.391, "band_gap_eV": 0.0, "magnetic_order": "none"}, "measured": ["Measured at an unlisted temperature: a = 8.730 Å (Bulletin de la Societe Chimique de France, page 30, 1969; COD 1539565). The relaxed volume is 0.5% smaller. In the measured cell, the relaxed fractional coordinates put every atom within 0.02 Å of its measured place."], "notes_on_the_results": {"notes": ["Relaxed La₃S₄: space group I-43d, 14 atoms in the primitive cell, 23.65 Å³ per atom, 5.47 g/cm³", "Neighbours: La has 8 S (4 at 2.93 and 4 at 3.10 Å). S has 6 La (3 at 2.93 and 3 at 3.10 Å).", "Formation energy: −2.391 eV per atom, from double hcp La (space group P6_3/mmc) and orthorhombic S₈ (space group Fddd).", "Magnetism: no moments. No lower state with moments came from a search in r²SCAN. PBE0 wasn't started with opposed spins, with which it often opens a gap in a salt whose d levels are partly filled. So such a state may lie lower.", "r²SCAN had relaxed the crystal to 23.99 Å³ per atom.", "Band gap (PBE0): none, so it is a metal."]}, "run_times": {"this_calculation": ["r²SCAN single point, 11 runs (14 atoms): from 6 s (5×5×5 k-mesh, light settings) to 22 s (5×5×5 k-mesh, spin-polarised, light settings) on 4 vCPUs (AMD EPYC), summing to 2.2 min.", "r²SCAN single point, 3 runs (spin-polarised, light settings): from 9 s (14 atoms, 5×5×5 k-mesh) to 26 s (28 atoms, 64 k-points) on 16 vCPUs (AMD EPYC), summing to 56 s.", "r²SCAN relaxation (14 atoms, 5×5×5 k-mesh, 4 steps): 15 s on 16 vCPUs (Intel Xeon).", "r²SCAN+U single point, 12 runs (14 atoms): from 12 s (5×5×5 k-mesh, light settings) to 43 s (256 k-points, spin-polarised) on 4 vCPUs, summing to 4.9 min.", "r²SCAN+U single point, 10 runs (spin-polarised): from 13 s (14 atoms, 32 k-points, light settings) to 1.8 min (28 atoms, 64 k-points, light settings) on 16 vCPUs (AMD EPYC), summing to 6.4 min.", "PBE0 relaxation (14 atoms, 32 k-points, 4 steps): 6.9 min on 16 vCPUs (AMD EPYC).", "Together these used 4.3 vCPU-hours."]}}